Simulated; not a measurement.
{"formula": "Zn", "space_group": "P6_3/mmc", "property": "sound speeds, the Debye temperature, and rough estimates of the thermal conductivity", "method": {"name": "Christoffel's equation for sound, starting from the crystal as relaxed in RPBE", "program": "dft", "run_in": "RPBE", "by_quantity": ["Debye temperature, longitudinal speed of sound, transverse speed of sound: RPBE, from the elastic constants"], "in_general": "The elastic constants, from strained cells in the ground state's own method, give the speeds and the Debye temperature. Cahill's model gives the conductivity of a glass, and Slack's formula a rough one for the crystal, with no scattering calculated and the anharmonicity guessed from Poisson's ratio. In our test on 51 measured crystals, with r²SCAN's elastic constants, Slack's was typically off by a factor of 2.6, either way. The ground state's own program gives the stresses. Our own scripts fit the elastic constants to them, and apply the published formulas."}, "structure": {"cell": {"a": 2.675, "c": 5.172}, "sites": [["Zn", "2c", "1/3", "2/3", 0.25]], "relaxed_in": "RPBE", "starting_structure": "a measured one from the Crystallography Open Database"}, "values": {"longitudinal_sound_speed_of_a_polycrystal_in_km/s": 3.84, "shear_sound_speed_of_a_polycrystal_in_km/s": 2.23, "Debye_mean_of_the_sound_speeds_in_km/s": 2.38, "highest_sound_speed_in_any_direction_in_km/s": 4.72, "lowest_sound_speed_in_any_direction_in_km/s": 1.75, "acoustic_impedance_of_a_polycrystal_in_MRayl": 26.0, "Debye_temperature_from_the_elastic_constants_in_K": 281, "least_lattice_thermal_conductivity_at_300_K_by_Cahill's_model_in_W/(m_K)": 0.69, "lattice_thermal_conductivity_at_300_K_by_Slack's_formula_in_W/(m_K)": null}, "notes_on_the_results": {"notes": ["Sound, from the elastic constants by the DFT code's RPBE: in a polycrystal 3.84 km/s lengthwise and 2.23 in shear, from a bulk modulus of 54.9 GPa, a shear modulus of 33.8 GPa and a density of 6.78 g/cm³. Its acoustic impedance is 26.0 MRayl.", "The three waves' speeds in km/s are 4.72, 2.89 and 2.04 along a; 2.64, 2.04 and 2.04 along c. Over all directions they range from 1.75 to 4.72.", "Debye temperature: 281 K, from a mean speed of 2.38 km/s, which is over the single crystal's directions and weights the slowest waves most.", "Cahill's model gives 0.69 W/(m K) at 300 K for the conductivity that its lattice would have as a glass, which is roughly the least that it could have.", "In RPBE it is a metal, whose electrons carry and scatter heat, so Slack's estimate is left out."]}, "run_times": {"this_calculation": ["RPBE relaxation in a fixed cell for the elastic constants, 2 runs (2 atoms, 14,400 k-points, 1 step): 7 s each on 4 vCPUs (Intel Xeon).", "RPBE relaxation in a fixed cell for the elastic constants, 2 runs (2 atoms, 14,400 k-points): 8 s (1 step) and 15 s (2 steps) on 16 vCPUs.", "Together these used 7.1 vCPU-minutes."]}}